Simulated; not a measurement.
{"formula": "Sb2Se3", "space_group": "Pnma", "property": "relaxed structure and ground state", "method": {"name": "BEEF-vdW", "program": "VASP 6.6.1", "in_general": "The crystal is relaxed with density functional theory in VASP, a plane-wave PAW code, using BEEF-vdW, a nonlocal van der Waals functional that was trained on molecules, solids and surfaces, with spin. DFT starts from a learned potential's guess (PET-MAD or PET-OMat) where that lies near the starting structure, and from the starting structure too where the guess goes far. A few collinear magnetic orders are tried wherever a moment survives, and the relaxation keeps the starting symmetry unless such an order lowers it. All this is at 0 K, for perfectly ordered crystals, without zero-point energy, spin–orbit coupling or a Hubbard U. VASP gives the energies, forces and stresses, and our own optimiser moves the atoms and the cell, with the stress corrected for the finite cutoff."}, "values": {"volume_Å3_per_atom": 31.03, "density_g_per_cm3": 5.14, "formation_energy_eV_per_atom": -0.262, "band_gap_eV": 0.92, "least_direct_gap_eV": 0.96, "magnetic_order": "none"}, "structure": {"cell": {"a": 12.854, "b": 4.06, "c": 11.891}, "sites": [["Sb", "4c", 0.0399, 0.25, 0.1689], ["Sb", "4c", 0.3642, 0.25, 0.9619], ["Se", "4c", 0.0501, 0.25, 0.6289], ["Se", "4c", 0.204, 0.25, 0.3098], ["Se", "4c", 0.3713, 0.25, 0.5513]], "relaxed_in": "BEEF-vdW", "starting_structure": "a measured one from the Crystallography Open Database", "before_relaxation": {"space_group": "Pnma", "cell": {"a": 11.68, "b": 3.98, "c": 11.58}, "sites": [["Sb", "4c", 0.0305, 0.25, 0.172], ["Sb", "4c", 0.3522, 0.25, 0.9603], ["Se", "4c", 0.0534, 0.25, 0.6268], ["Se", "4c", 0.2132, 0.25, 0.3065], ["Se", "4c", 0.3698, 0.25, 0.5566]]}}, "measured": ["Measured at an unlisted temperature: a = 11.680 Å, b = 3.980 Å and c = 11.580 Å (Zeitschrift für anorganische und allgemeine Chemie 263, 280, 1953; COD 1537807). The relaxed volume is 15.3% larger. In the measured cell, the relaxed fractional coordinates put every atom within 0.15 Å of its measured place."], "notes_on_the_results": {"notes": ["Relaxed Sb₂Se₃: space group Pnma, 20 atoms in the primitive cell, 31.03 Å³ per atom, 5.14 g/cm³", "Neighbours: Sb1 has 6 Se (3 at 2.69 to 2.72 and 3 at 3.35 to 3.40 Å) [SbSe₃ trigonal pyramid]. Sb2 has 5 Se (1 at 2.62, 2 at 2.86 and 2 at 3.05 Å) [SbSe₅ square pyramid]. Se1 has 5 Sb (1 at 2.62, 2 at 3.05 and 2 at 3.35 Å). Se2 has 3 Sb (1 at 2.69 and 2 at 2.86 Å). Se3 has 3 Sb (2 at 2.72 and 1 at 3.40 Å, the nearest two 97° apart).", "The strongest bonds, judged by their lengths, form chains, and the shortest contact between those is Sb–Se at 3.40 Å.", "Formation energy: −0.262 eV per atom, from rhombohedral Sb (space group R-3m) and trigonal Se (space group P3_121).", "Magnetism: no moments survive from a start with parallel spins.", "Band gap (BEEF-vdW): 0.92 eV, indirect, from a point near k = (0.01, 0, 0.2) to a point near k = (0, 0, 0.33). At their nearest, the two edges' k-points lie 0.07 Å⁻¹ apart. The least direct gap is 0.96 eV, at a point near k = (0.04, 0, 0.25). Here k is in the reciprocal axes of the conventional cell."]}, "run_times": {"this_calculation": ["VASP, BEEF-vdW single point (20 atoms, 12 k-points, spin-polarised, light settings): 2.1 min on 32 vCPUs (AMD EPYC).", "The learned potential PET-OMat, finite-difference Hessian to precondition DFT's relaxation, 2 runs (20 atoms): 10 s each on 4 vCPUs (AMD EPYC).", "VASP, BEEF-vdW relaxation, 2 runs (20 atoms): 6.0 min (12 k-points, 4 steps) and 9.5 min (40 k-points, 3 steps) on 32 vCPUs (AMD EPYC).", "VASP, BEEF-vdW single point with band energies (20 atoms, 40 k-points, bands at 151 k-points): 22 min on 32 vCPUs (AMD EPYC).", "Together these used 21 vCPU-hours."]}}